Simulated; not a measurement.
{"formula": "Mg4NiBi2", "space_group": "I4/mcm", "property": "relaxed structure and formation energy", "method": {"name": "r²SCAN", "program": "dft", "known_error": "On compounds other than oxides and halides in our tests, it missed measured formation enthalpies by 0.06 eV per atom and volumes by 1.6% on average. Its competing phases and elements may have used any of our builds. Put on one zero, their energies agreed within 0.13 meV per atom in nine of ten, but about one magnetic run in fifty ended in another state."}, "notes": ["A learned potential took the relaxation's first steps, and DFT finished it. No distortion of lower symmetry was looked for, except any that an order of spins or orbitals brings, so the crystal may be unstable against one.", "The hull is built from a list of measured and predicted phases of these elements, in the same method. Most of those were relaxed by a learned potential and then loosely by DFT, which in a few left the potential's cell as it was.", "In our tests the cohesive energies of 22 transition metals missed by 0.4 eV per atom on average, and a compound carries its elements' errors in proportion.", "Without spin–orbit coupling, which lowers free atoms of Tl, Pb, Bi and Po, the cohesive energy is too high.", "The states at the Fermi level are averaged over about 0.1 eV.", "The formation energy is relative to hcp Mg, ferromagnetic fcc Ni and rhombohedral Bi.", "Our list of phases has no other structure of this formula, so none was compared."], "values": {"formation_energy_eV_per_atom": -0.146, "energy_above_hull_meV_per_atom": 127, "cohesive_energy_eV_per_atom": 2.44, "band_gap_eV": 0.0, "states_at_fermi_level_per_eV_per_atom": 0.44, "unenhanced_sommerfeld_coefficient_mJ_per_K2_per_mol_of_atoms": 1.03, "density_g_per_cm3": 6.13, "volume_Å3_per_atom": 22.2, "magnetic_order": "none", "formation_energy_with_spin_orbit_eV_per_atom": -0.155, "band_gap_with_spin_orbit_eV": 0.0, "states_at_fermi_level_with_spin_orbit_per_eV_per_atom": 0.39, "dimensions_of_bonding": 3, "is_polar": false, "nearest_neighbours_Å": {"Ni–Ni": 2.54, "Mg–Ni": 2.65, "Mg–Bi": 3.08}, "neighbours": {"Mg": "2 Ni at 2.65 Å (57° apart), 6 Mg (2 at 3.05, 2 at 3.15 and 2 at 3.30 Å) and 4 Bi (1 at 3.08, 1 at 3.21 and 2 at 3.24 Å)", "Ni": "2 Ni at 2.54 Å and 8 Mg at 2.65 Å", "Bi": "8 Mg (2 at 3.08, 2 at 3.21 and 4 at 3.24 Å)"}, "shortest_distances_of_other_pairs_Å": {"Bi–Bi": 3.86}, "lowest_mixture_of_other_formulas": [{"formula": "Mg3Bi2", "space_group": "Ia-3", "share_of_atoms": 0.714, "formation_energy_eV_per_atom": -0.324, "structure_is_from": "the Materials Project"}, {"formula": "Mg2Ni", "space_group": "P6_222", "share_of_atoms": 0.143, "formation_energy_eV_per_atom": -0.123, "structure_is_from": "the Materials Project"}, {"formula": "MgNi2", "space_group": "P6_3/mmc", "share_of_atoms": 0.143, "formation_energy_eV_per_atom": -0.167, "structure_is_from": "the Materials Project"}], "energy_above_that_mixture_meV_per_atom": 127}, "structure": {"cell": {"a": 11.068, "c": 5.075}, "sites": [["Mg", "16k", 0.0846, 0.1928, 0], ["Ni", "4a", 0, 0, 0.25], ["Bi", "8h", 0.1317, 0.6317, 0]], "relaxed_in": "r²SCAN", "before_relaxation": {"source": "a calculated one from the Alexandria database", "space_group": "I4/mcm", "cell": {"a": 11.133, "c": 5.126}, "sites": [["Mg", "16k", 0.0859, 0.1918, 0], ["Ni", "4a", 0, 0, 0.25], ["Bi", "8h", 0.1273, 0.6273, 0]]}}, "notes_on_the_results": {"notes": ["The values with spin–orbit coupling rest on a further run, with no atom moved. All the others leave it out. The coupling's change in the states at the Fermi level is only rough, above all near a band's edge, since its tetrahedra aren't corrected for the bands' curvature.", "No lower state came from starting with parallel or opposed spins."]}, "run_times": {"relaxation_and_ground_state": ["The learned potential PET-OMat, first guess at the structure, which DFT may not use (14 atoms): 10 s on 4 vCPUs (AMD EPYC).", "r²SCAN single point, 6 runs (14 atoms): from 14 s (45 k-points, spin-polarised) to 41 s (160 k-points, spin-polarised, light settings) on 4 vCPUs (Intel Xeon), summing to 2.6 min.", "r²SCAN single point, 5 runs (spin-polarised, light settings): from 12 s (14 atoms, 160 k-points) to 1.8 min (28 atoms, 96 k-points) on 16 vCPUs, summing to 3.2 min.", "r²SCAN relaxation (14 atoms, 160 k-points, 5 steps): 14 s on 16 vCPUs (Intel Xeon).", "r²SCAN single point with band energies (14 atoms, 160 k-points, bands at 82 k-points): 16 s on 16 vCPUs (Intel Xeon).", "r²SCAN single point with density of states (14 atoms, 81 k-points, 648-point k-mesh for the density of states): 5 s on 16 vCPUs (AMD EPYC).", "r²SCAN+SOC single point with density of states (14 atoms, 81 k-points, 648-point k-mesh for the density of states): 37 s on 16 vCPUs (Intel Xeon).", "Together these used 81 vCPU-minutes."]}}